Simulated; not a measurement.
{"formula": "Ag5(PO4)Se", "space_group": "P4/nmm", "property": "electric field gradients and quadrupole couplings", "method": {"name": "r²SCAN", "program": "dft", "known_error": "In our tests on 74 crystals, 83 quadrupole couplings of various elements lay typically 10% from the measured ones, and within 25% four times in five, though small ones can be far off."}, "notes": ["The gradients are for atoms at rest. Vzz is the tensor's principal value of largest size. A coupling is the size of eQVzz/h, for the isotope's tabulated quadrupole moment Q (Stone, IAEA, INDC(NDS)-0833, 2021). A site's number counts its element's sites in the structure's order.", "The remaining notes are on the crystal's structure and ground state.", "r²SCAN puts Cu's and Ag's filled d levels too high, so such a compound's gap is typically 0.8 to 1.5 eV too narrow, and can close."], "values": {"sites": {"Ag1": {"Vzz_1e21_V_per_m2": 5.35, "asymmetry": 0.0}, "Ag2": {"Vzz_1e21_V_per_m2": 9.01, "asymmetry": 0.7}, "P": {"Vzz_1e21_V_per_m2": -0.108, "asymmetry": 0.0}, "O": {"Vzz_1e21_V_per_m2": 7.53, "asymmetry": 0.11, "Vzz_axis": "towards a neighbouring P", "isotope": "17O", "quadrupole_coupling_size_MHz": 4.66, "highest_NQR_line_MHz": 1.4}, "Se": {"Vzz_1e21_V_per_m2": 7.35, "asymmetry": 0.0}}}, "structure": {"origin_choice": 2, "cell": {"a": 6.872, "c": 7.29}, "sites": [["Ag", "2c", 0.25, 0.25, 0.0308], ["Ag", "8j", 0.032, 0.032, 0.3053], ["P", "2a", 0.75, 0.25, 0], ["O", "8i", 0.25, 0.5656, 0.8775], ["Se", "2c", 0.25, 0.25, 0.5082]], "relaxed_in": "r²SCAN", "starting_structure": "a calculated one from the Materials Project"}, "ground_state": {"method": "r²SCAN", "program": "dft", "energy_above_hull_meV_per_atom": 0, "magnetic_order": "none"}, "notes_on_the_results": {"notes": ["Among the atoms of O, Vzz lies along 4 different directions.", "By Löwdin's projections, O's p orbital along the axis of Vzz holds 1.58 electrons, and the two across it 1.78 each on average. These counts move charge from anions to cations, so they compare only between sites with like neighbours, and to about 0.03 electron. In our tests such counts followed large changes of a gradient, but not always those of about 10%."]}, "run_times": {"this_property": ["r²SCAN single point with electric field gradients (22 atoms, 108 k-points): 21 s on 4 vCPUs (AMD EPYC).", "r²SCAN single point (22 atoms, 108 k-points): 32 s on 4 vCPUs (AMD EPYC).", "Together these used 3.5 vCPU-minutes."]}}